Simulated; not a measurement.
{"formula": "V2Rh3Zn", "space_group": "P4/mmm", "property": "magnetic ground state among collinear orders", "method": {"name": "r²SCAN", "program": "dft", "known_error": "On metals of V to Ni other than oxides and halides in our tests, it told rightly whether a magnet has a net moment or is an antiferromagnet in 82 of 96, made strong magnets' net moments 14% too large on average, and gave moments to 13 of 22 that have no magnetic order. Its competing phases and elements may have used any of our builds. Put on one zero, their energies agreed within 0.13 meV per atom in nine of ten, but about one magnetic run in fifty ended in another state."}, "notes": ["The moments are spins alone, and a site's is that within a sphere whose radius is about 0.4 of its atom's shortest bond.", "A label such as Rh1 counts that element's sites, in the structure's order.", "Plain r²SCAN's moments in the antiferromagnetic metals that we tested were about right where the measured ones are large, but 1 to 2 μB too high where those are about 2 μB or less. Plain r²SCAN also gives moments, small or large, to many metals that have no magnetic order."], "caution": "Some of these results are doubtful; see the notes after them.", "values": {"magnetic_order": "antiferromagnetic", "kind_of_order_is_decided_in_this_method": true, "net_moment_μB_per_formula_unit": 0.0, "site_moments_μB": {"V": [0.96, -0.96], "Rh1": [0.08, -0.08], "Rh2": [0.04, -0.04]}, "list_of_orders": [{"order": "the ground state's order (spins opposed in none of the V–V pairs at 2.81 Å, none at 3.55 Å and all at 6.71 Å)", "energy_meV_per_magnetic_atom": -5.8}, {"order": "spins opposed in none of the V–V pairs at 2.81 Å, all at 3.55 Å and all at 6.71 Å", "energy_meV_per_magnetic_atom": -5.0}, {"order": "spins opposed in none of the V–V pairs at 2.81 Å, all at 3.55 Å and none at 6.71 Å", "energy_meV_per_magnetic_atom": -3.8}, {"order": "parallel spins", "energy_meV_per_magnetic_atom": 0}]}, "structure": {"cell": {"a": 2.811, "c": 10.254}, "sites": [["V", "2g", 0, 0, 0.1731], ["Rh", "1c", 0.5, 0.5, 0], ["Rh", "2h", 0.5, 0.5, 0.3309], ["Zn", "1b", 0, 0, 0.5]], "relaxed_in": "r²SCAN", "starting_structure": "a calculated one from the Alexandria database"}, "ground_state": {"method": "r²SCAN", "program": "dft", "energy_above_hull_meV_per_atom": 26}, "notes_on_the_results": {"notes": ["By their coarse meshes of k-points, the list's energies can be several meV off.", "Spins are parallel out to 6.65 Å, and opposed in all of the V–V pairs at 6.71 Å and in none at 7.22 Å. The spins form (001) layers 3.5 to 6.7 Å apart, two up and two down.", "This is the lowest state found from 14 collinear starts. The list's distances and energies, per V, are from rougher runs with fewer k-points, on the structure relaxed from parallel spins. With the full k-points, and relaxed only where that promised a gain, this state lies 6.3 meV per V below parallel spins. Relaxing this order promised next to no gain, so its structure is the one to which the parallel start relaxed. The list leaves out further states, from +14.6 up."]}}